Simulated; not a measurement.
{"formula": "Li2SnSe3", "space_group": "Cc", "property": "surface energy and band edges", "of": {"face": "(0 0 1)", "terminations": ["half a plane of Li, with LiSn at 0.20 Å beneath it as cut", "half a plane of Li, with 2 Se at 2.36 Å beneath it as cut"]}, "method": {"name": "r²SCAN+rVV10 on a slab", "program": "dft"}, "notes": ["The cut leaves half of one plane on each side, and a face that ends in a whole plane can have very different values.", "The cut breaks 6.6 Li–Se (2.49 to 2.63 Å) and 2.2 Sn–Se (2.62 Å) bonds per nm², for the two new faces together.", "The slab's two sides differ, so its energy and stress are their means, and any pair of numbers is in the order of the terminations.", "The slab is bare and stoichiometric. A learned potential (PET-OMat) chose its cut.", "The values leave out spin–orbit coupling.", "The remaining notes are on the crystal's structure and ground state.", "The gap in r²SCAN+rVV10 is typically 20 to 30% too narrow, by our tests."], "caution": "Some of these results are doubtful; see the notes after them.", "values": {"mean_surface_energy_J_per_m2": null, "ionisation_energy_eV": null, "electron_affinity_eV": null}, "structure": {"cell": {"a": 12.522, "b": 7.21, "c": 7.826, "beta": 120.98}, "sites": [["Li", "4a", 0, 0.0658, 0], ["Li", "4a", 0.1739, 0.4123, 0.5264], ["Sn", "4a", 0.3172, 0.0852, -0.0068], ["Se", "4a", 0.1235, 0.0972, 0.3746], ["Se", "4a", 0.2921, 0.4174, 0.897], ["Se", "4a", 0.4575, 0.0797, 0.3828]], "relaxed_in": "r²SCAN+rVV10", "starting_structure": "a measured one from the Crystallography Open Database", "slab": {"atoms": 72, "thickness_A": 20.1, "surface_cell": {"a": 7.22, "b": 12.5, "gamma": 90.1}}}, "ground_state": {"method": "r²SCAN+rVV10", "program": "dft", "energy_above_hull_meV_per_atom": 0, "magnetic_order": "none"}, "notes_on_the_results": {"notes": ["As cut, the slab has an electric field inside, from a polar cut or from charge that passes between its sides, and it wasn't relaxed. Another termination of this face needn't have one. Such a field tilts a slab's levels, and makes its energy depend on its thickness. So its figures are unreliable, and none is given as a value."], "on_the_method": {"known_error": "None applies, since it gives no value."}}, "run_times": {"this_property": ["The learned potential PET-OMat, first guess at the structure, which DFT may not use (12 atoms): 10 s on 4 vCPUs (Intel Xeon).", "The learned potential PET-OMat, screening and relaxations of candidate slabs, 6 runs (at most 128 atoms): from 67 s (1 face) to 5.7 min (14 faces) on 16 vCPUs (AMD EPYC), summing to 12 min.", "r²SCAN+rVV10 single point, 37 runs: from 9 s (24 atoms, 24 k-points) to 4.2 min (72 atoms, 35 k-points, cell with vacuum) on 16 vCPUs, summing to 45 min.", "r²SCAN+rVV10 single point, 9 runs: from 17 s (12 atoms, 45 k-points) to 45 s (24 atoms, 30 k-points) on 4 vCPUs, summing to 3.5 min.", "r²SCAN+rVV10 relaxation in a fixed cell, 4 runs (9 k-points, cell with vacuum): from 26 s (24 atoms, 6 steps) to 61 s (36 atoms, 10 steps) on 16 vCPUs (AMD EPYC), summing to 2.5 min.", "r²SCAN+rVV10 single point with band energies, 2 runs (36 atoms, 9 k-points, bands at 20 k-points, cell with vacuum): 42 to 43 s each on 16 vCPUs (AMD EPYC).", "r²SCAN+rVV10 single point with band energies, 2 runs (12 atoms, bands at 1 k-point): 13 s (3×3×3 k-mesh) and 15 s (36 k-points) on 4 vCPUs (AMD EPYC).", "HSE06 single point, 3 runs: from 23 s (12 atoms, 36 k-points) to 36 s (24 atoms, 4 k-points, cell with vacuum) on 16 vCPUs (AMD EPYC), summing to 89 s.", "Together these used 17 vCPU-hours.", "These runs were for 13 cuts of its faces together."]}}